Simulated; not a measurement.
{"formula": "Ba5Bi3", "space_group": "P6_3/mcm", "property": "electronic permittivity and Born charges", "method": {"name": "HSE06 perturbation theory, with the ions held, on the structure from r²SCAN+rVV10, in its magnetic order", "program": "dft", "known_error": "In our tests of HSE06 on 15 magnetic insulators, beside four in which it gave no value or didn't finish, the electronic permittivity was typically 6% from the measured one, and no crystal's mean error was much over 10%, except in two compounds of Eu, whose values were 20 and 51% too high."}, "notes": ["The structure's stability wasn't tested in HSE06.", "The remaining notes are on the crystal's structure and ground state.", "Without spin–orbit coupling, the gap in r²SCAN+rVV10 of a compound of Pb, Bi or Po can be far wider than the real one, as it is in PbTe and Bi₂Te₃.", "With spin–orbit coupling a gap in r²SCAN+rVV10 is usually too narrow, so it needn't be nearer the real one than the gap without.", "r²SCAN+rVV10 can choose the wrong magnetic order, or give one to a crystal that really has none."], "caution": "Some of these results are doubtful; see the notes after them.", "structure": {"cell": {"a": 10.195, "c": 7.842}, "sites": [["Ba", "4d", "1/3", "2/3", 0], ["Ba", "6g", 0.2544, 0, 0.25], ["Bi", "6g", 0.6092, 0, 0.25]], "relaxed_in": "r²SCAN+rVV10", "starting_structure": "a calculated one from the Materials Project"}, "values": {"electronic_permittivity": null, "refractive_index": null, "principal_refractive_indices": null, "birefringence": null, "reflectance_below_the_gap": null, "electronic_polarisability_Å3_per_formula_unit": null, "electronic_permittivity_tensor": null, "born_charges_e": null}, "ground_state": {"method": "r²SCAN+rVV10", "program": "dft", "energy_above_hull_meV_per_atom": 0, "magnetic_order": "ferromagnetic", "kind_of_order_is_decided_in_this_method": false}, "notes_on_the_results": {"notes": ["The numbers that follow are only as calculated, and are too unsure to count as results. The response to a field didn't converge with the k-points of our usual mesh, and a run on a finer one gave no result. In HSE06 the least direct gap is under our limit of 0.3 eV, below which the response to a field may not be converged.", "Electronic permittivity ε∞, with the ions held: 11.54 in the plane of a and b and 12.65 along c, with a mean of 11.91. Well below the gap and above the vibrations, the mean gives a refractive index of 3.451, and the birefringence is 0.159, with the higher index for a field along c.", "Born charges in e, as means over directions: Ba1 +2.47, Ba2 +2.00 (principal values +1.71, +1.82 and +2.45), Bi −3.64 (principal values −4.02, −3.71 and −3.19).", "Where the gap without exact exchange is narrow or closed, as it is here, HSE06's electronic permittivity can be far off.", "Spin–orbit coupling closes the gap in r²SCAN+rVV10, so these values, which leave it out, may be far off.", "The remaining notes are on the crystal's structure and ground state.", "The magnetic order is undecided, since a rougher run with opposed spins, which are slight within the atomic spheres, ended near or below parallel spins and wasn't followed up."]}, "run_times": {"this_property": ["HSE06 single point (16 atoms, 3×3×3 k-mesh, spin-polarised): 2.8 min on 16 vCPUs (Intel Xeon).", "HSE06 DFPT permittivity and Born charges with their ground state (16 atoms, 3×3×3 k-mesh, spin-polarised): 59 min on 32 vCPUs (AMD EPYC).", "PBEsol single point (16 atoms, 3×3×3 k-mesh, spin-polarised): 18 s on 4 vCPUs (AMD EPYC).", "PBEsol single point (16 atoms, 175 k-points, spin-polarised): 15 s on 16 vCPUs (AMD EPYC).", "PBEsol single point with band energies, 3 runs (16 atoms, 175 k-points, spin-polarised): from 19 s (bands at 18 k-points) to 22 s (bands at 19 k-points) on 16 vCPUs (AMD EPYC), summing to 63 s.", "HSE06 DFPT permittivity and Born charges with their ground state, unfinished (16 atoms, 80 k-points, spin-polarised): 10 h on 32 vCPUs (AMD EPYC).", "Together these used 353 vCPU-hours."]}}